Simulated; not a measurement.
{"molecule": "MoSCl4", "what": "The cross section and rate for the ionisation of tetrachlorosulfidomolybdenum by electrons, with its polarisability, in the gas", "formula": "Cl4MoS", "about": "Each species is calculated as one molecule in vacuum, in its lowest form found. Molecules are chosen to fill series, and some have never been made.", "series": ["The ions of MoSClₙ, in the gas"], "method": {"structure": "The lowest form found of the neutral, a singlet, from starts that the learned potential OrbMol-v2 proposed. It was relaxed in ωB97X-D3(BJ), in PySCF.", "cross_section": "The binary-encounter-Bethe (BEB) model of Kim and Rudd (Phys. Rev. A 50, 3954), a formula with no fitted constant, on the binding and kinetic energies of Hartree–Fock orbitals from PySCF 2.15.1. Those are in def2-TZVP. The level with the largest share (84%) of the orbital that ωB97X-D3(BJ)'s ion lacks is moved to ωB97M-V's vertical ionisation energy, as is any that lies above that, and the others keep Hartree–Fock's energies, which are often too deep. The rates depend strongly on those levels, so they're rougher than the peak. It's the total over all the ions that a collision gives, but leaves out excitation followed by autoionisation. Orbitals of like energies are listed together. Atoms beyond Ne have that basis uncontracted, and SBKJC core potentials, after Huo and Kim (Chem. Phys. Lett. 319, 576). Ionisation from those cores is left out.", "on_G₀W₀'s_levels": "The same sum, on ωB97X-D3(BJ)'s orbitals in that basis, with their binding energies from PySCF's G₀W₀ (density-fitted, by analytic continuation), and with no level moved. Each estimates a band of the photoelectron spectrum, without spin–orbit coupling, though beyond about 20 eV a real band often breaks up into satellites. Levels that DFT puts deeper than 40 eV only keep DFT's energies, and are marked so. A level's make-up is Löwdin's, in the free atoms' orbitals.", "dipole_and_polarisability": "ωB97M-V without its VV10 term, in PySCF, with all electrons in x2c-TZVPPall and diffuse functions. The polarisability is the electronic part alone, from the dipole in small static fields."}, "checks_against_measurements": ["On 1 measured peak cross section of a transition metal's compound, BEB on Hartree–Fock's levels is off by 0.30 Å² (2.0%), but that is too few to judge. BEB on G₀W₀'s levels is off by 9.7%.", "The rates, and the cross sections away from the peak, aren't checked.", "On 23 measured first photoelectron bands of transition metals' compounds (mostly closed shells), G₀W₀ is off by a mean of 0.25 eV (2.6%) and at most 0.7 eV, which passes the limit of 5% that was set beforehand. Their deeper levels aren't checked.", "On 16 measured polarisabilities (of hydrides, halides, three metallocenes and OsO4), ωB97M-V is off by a mean of 0.31 Å³ (3.6%), which passes the limit of 6% that was set beforehand, as do its trends. It had no case like this one, so this counts as unchecked."], "doubts": ["Some of these results are doubtful; see the notes after them."], "vertical_ionisation_energy_eV": {"ωB97M-V": 10.76, "PBE0-D3(BJ)": 10.35, "r²SCAN-D4": 10.12, "B2GP-PLYP-D3(BJ)": 10.71, "CCSD(T)": 10.56}, "Hartree–Fock_orbitals_[binding_eV,kinetic_eV,electrons]": [[11.7, 25.2, 6, "moved to the ionisation energy"], [12.6, 25.4, 6], [14.0, 22.9, 6], [14.9, 26.3, 2], [15.5, 22.6, 2], [15.5, 27.0, 4], [16.2, 30.5, 4], [26.7, 17.0, 2], [29.6, 16.3, 6], [30.4, 14.3, 2], [56.4, 50.5, 6], [88.1, 33.3, 2]], "BEB_cross_section_Å²": {"12 eV": 0.471, "15 eV": 2.44, "20 eV": 7.27, "30 eV": 13.5, "50 eV": 18.5, "70 eV": 19.4, "100 eV": 18.6, "200 eV": 14.5, "500 eV": 8.39, "1000 eV": 5.05}, "its_peak": {"eV": 71, "Å²": 19.4}, "BEB_rate_coefficient_for_Maxwellian_electrons_m³_per_s": {"kT = 2 eV": {"value": 3.6e-16, "with_the_methods'_highest_and_lowest_ionisation_energies": [3.6e-16, 4.9e-16]}, "kT = 3 eV": {"value": 3.4e-15, "with_the_methods'_highest_and_lowest_ionisation_energies": [3.4e-15, 4.1e-15]}, "kT = 5 eV": {"value": 2.5e-14, "with_the_methods'_highest_and_lowest_ionisation_energies": [2.5e-14, 2.8e-14]}, "kT = 10 eV": {"value": 1.3e-13, "with_the_methods'_highest_and_lowest_ionisation_energies": [1.3e-13, 1.4e-13]}}, "on_G₀W₀'s_levels": {"G₀W₀_levels_[binding_eV,kinetic_eV,electrons,make-up]": [[10.7, 27.1, 2, "100% Cl 3p"], [11.0, 24.7, 4, "64% Cl 3p, 33% S 3p"], [11.5, 25.5, 6, "97% Cl 3p"], [12.5, 22.9, 2, "74% Cl 3p, 23% S 3p"], [12.8, 23.4, 4, "81% Cl 3p"], [13.5, 26.7, 2, "38% S 3p, 37% Cl 3p"], [13.9, 28.7, 4, "41% Mo 4d, 39% Cl 3p"], [14.0, 23.9, 2, "70% Cl 3p, 29% Mo 4d"], [14.4, 29.6, 2, "63% Cl 3p, 24% Mo 4d"], [14.5, 32.7, 2, "58% Cl 3p, 35% Mo 4d"], [22.3, 16.5, 2, "83% S 3s"], [24.8, 16.4, 6, "94% Cl 3s"], [25.4, 14.3, 2, "80% Cl 3s"], [49.7, 50.3, 6, "98% Mo 4p", "DFT's"], [77.0, 33.4, 2, "97% Mo 4s", "DFT's"]], "BEB_cross_section_Å²": {"12 eV": 0.55, "15 eV": 3.56, "20 eV": 9.22, "30 eV": 16.3, "50 eV": 21.5, "70 eV": 22.3, "100 eV": 21.2, "200 eV": 16.3, "500 eV": 9.34, "1000 eV": 5.6}, "its_peak": {"eV": 68, "Å²": 22.3}, "BEB_rate_coefficient_for_Maxwellian_electrons_m³_per_s": {"kT = 2 eV": 4.8e-16, "kT = 3 eV": 4.5e-15, "kT = 5 eV": 3.1e-14, "kT = 10 eV": 1.6e-13}, "agreement": "Its first level, at 10.68 eV, is 1% below ωB97M-V's vertical ionisation energy. Its peak is 15% above that on Hartree–Fock's levels, and its rate at kT = 3 eV is 31% above theirs."}, "in_ωB97M-V": {"dipole_moment_D": 2.01, "mean_polarisability_Å³": 18.8}, "atoms_in_ωB97X-D3(BJ)_Å": "Mo 0.000 0.000 0.000; S 0.289 1.372 -1.467; Cl 2.061 -0.869 0.387; Cl -2.225 0.096 0.438; Cl -0.446 -1.931 -1.108; Cl 0.286 1.162 1.929", "notes_on_the_results": {"doubts": ["In the reference determinant of B2GP-PLYP-D3(BJ), MoSCl4⁺ at the neutral's structure is a mixture of spins (⟨S²⟩ is 0.94, against 0.75 for a pure doublet), which makes B2GP-PLYP-D3(BJ) less sure."]}, "run_times": ["ωB97X-D3(BJ) relaxations of a neutral species, with its vibrations, and its single points in four functionals and with spin–orbit coupling, and its ions at that structure, its Hartree–Fock orbitals and its dipole in small fields, in PySCF (6 atoms): 1,091 s on 8 vCPUs (Intel Xeon).", "a repeat of a neutral's Hartree–Fock orbitals, in PySCF (6 atoms): 26 s on 16 vCPUs (AMD EPYC).", "ωB97X-D3(BJ) single points of a neutral and its cation, with the neutral's Hartree–Fock orbitals and G0W0 levels, in PySCF (6 atoms): 171 s on 4 vCPUs (Intel Xeon)."]}